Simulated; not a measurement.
{"formula": "K2ScCrS4", "space_group": "P2/m", "property": "altermagnetism and spin splitting", "method": {"name": "r²SCAN", "program": "dft", "known_error": "Its classing of a given order agreed with a second analysis for all 137 antiferromagnets in our tests, so it is as sure as the calculated order and structure."}, "notes": ["The remaining notes are on the crystal's structure and ground state.", "r²SCAN can choose the wrong magnetic order, or give one to a crystal that really has none."], "caution": "The crystal's structure or ground state is in some doubt; see the notes after the results.", "values": {"is_altermagnet": false, "largest_spin_moment_within_a_sphere_μB": 2.85}, "structure": {"cell": {"a": 6.451, "b": 3.739, "c": 7.528, "beta": 106.79}, "sites": [["K", "1a", 0, 0, 0], ["K", "1e", 0.5, 0.5, 0], ["Sc", "1f", 0, 0.5, 0.5], ["Cr", "1g", 0.5, 0, 0.5], ["S", "2m", 0.2418, 0, 0.6901], ["S", "2n", 0.2848, 0.5, 0.3172]], "relaxed_in": "r²SCAN", "starting_structure": "a calculated one from the Alexandria database"}, "ground_state": {"method": "r²SCAN", "program": "dft", "energy_above_hull_meV_per_atom": 26, "magnetic_order": "antiferromagnetic"}, "notes_on_the_results": {"notes": ["In the calculated order, spins are parallel out to 3.74 Å, and opposed in all of the Cr–Cr pairs at 6.45 Å and in all at 7.46 Å. The real crystal's pattern can be another.", "It isn't an altermagnet, since a translation takes one spin's atoms to the other's, which makes the two spins' bands the same at every k-point. None of the orders that were searched is one.", "The remaining notes are on the crystal's structure and ground state.", "Without a U, the gap in r²SCAN of a compound with moments on an open d shell can be several times too narrow."]}}